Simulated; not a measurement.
{"formula": "SrNi2P4", "space_group": "Fddd", "property": "optical response and colour of a metal", "method": {"name": "r²SCAN", "program": "dft", "known_error": "In our tests on 21 metals, its reflectance near 633 nm missed the measured one by 4 percentage points in the median, but by 19 to 28 in copper, TiN and AuAl₂, and in an earlier test by 38 in VN."}, "notes": ["The spectrum is that of independent particles, without local fields or spin–orbit coupling. The free electrons' damping isn't calculated, but taken as 0.1 eV. The transitions between bands are smeared by 0.1 eV, and their lifetimes, which would smooth peaks and dips, are left out.", "A reflectance is a flat surface's at normal incidence, and the colour is that of its mirror reflection in daylight. They and ε are means over polarisations. The film is free-standing and has that mean ε, and the sunlight is AM1.5G. The sphere is far smaller than the wavelength, and a value for a range is a mean over photon energy.", "The lowest plasmon is taken as the first energy at which ε₁ rises through zero with an ε₂ under 2, or under 5 if that zero is sharp. The strongest peak of energy loss can lie far higher. Over 8 eV ε₁ often grazes zero, so the plasmon can be many eV wide, and another zero could have counted. Its energy hasn't been tested against measurement."], "values": {"unscreened_plasma_energy_of_free_electrons_eV": 2.88, "least_unscreened_plasma_energy_over_polarisations_eV": 2.47, "polarisation_of_plasmon_and_onset": "along b", "lowest_plasmon_eV": 17.7, "interband_onset_eV": null, "reflectance_percent": {"450 nm": 40, "550 nm": 40, "633 nm": 40, "650 nm": 40}, "permittivity_at_633_nm": {"ε1": 6.5, "ε2": 12}, "interband_ε2": {"0.5 eV": 37, "0.75 eV": 23, "1 eV": 19, "1.25 eV": 14, "1.5 eV": 12, "2 eV": 12, "3 eV": 12, "5 eV": 7.7}, "colour_CIELAB": {"L*": 70, "a*": -1, "b*": 0, "C*": 1}, "sunlight_absorbed_by_an_opaque_piece_percent": 55, "daylight_through_a_10_nm_film_percent": 34, "width_of_hyperbolic_range_eV": 0.0, "absorption_of_a_small_sphere_in_water_um2_per_um3": {"400 to 700 nm": 14, "700 to 1350 nm": 7.9}, "mean_interband_ε2_from_800_to_2500_nm": 19}, "structure": {"origin_choice": 2, "cell": {"a": 5.188, "b": 9.525, "c": 18.898}, "sites": [["Sr", "8a", 0.125, 0.125, 0.125], ["Ni", "16g", 0.125, 0.125, 0.505], ["P", "32h", 0.0646, 0.3176, 0.5681]], "relaxed_in": "r²SCAN", "starting_structure": "a calculated one from the Materials Project"}, "ground_state": {"method": "r²SCAN", "program": "dft", "energy_above_hull_meV_per_atom": 0, "magnetic_order": "none"}, "notes_on_the_results": {"notes": ["The free electrons' plasma energy is 2.88 eV (2.8 along a, 3.3 along b and 2.5 along c). The plasmon is given for light polarised along b, where the crystal conducts best. That polarisation's ε₁ first rises through zero at 1.23 eV, but with an ε₂ of 10 that is too damped to count as a plasmon. The lowest zero that is sharp, or has little loss, is the plasmon at 17.70 eV.", "For light polarised along b, the ε₂ of the transitions between bands is already over 1 at 0.3 eV, the lowest energy that is looked at, so no onset is given. A clear window, in which it stays under 1 just above the plasmon, is looked for only where the plasmon lies under 5 eV.", "At 633 nm, depending on the polarisation, it reflects 42% along a, 42% along b and 36% along c, a contrast of 6 points.", "The absorption of a small sphere of it in water has no strong, clear peak between 0.5 and 5 eV, but rises to 51 μm² per μm³ by 5 eV. The sphere's plasmon needs ε₁ near −3.5 and a small ε₂.", "From 6.26 eV to 8 eV, the highest that is looked at, ε₁ is negative for one polarisation and positive for another, and that is the widest of several such stretches. But to count as hyperbolic it has to be larger in size than ε₂ in both, and no such range is 0.05 eV wide. Within that stretch it comes nearest at 7.22 eV, where ε is −1.6 + 8.1i along a, 1.3 + 6.5i along b and −0.16 + 7.4i along c."]}, "run_times": {"this_property": ["r²SCAN single point with independent-particle optics (14 atoms, 320 k-points, 100 empty bands): 12 min on 16 vCPUs (AMD EPYC)."]}}